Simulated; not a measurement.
{"formula": "Cs2BaThS4", "space_group": "P2/m", "property": "relaxed structure and formation energy", "method": {"name": "r²SCAN+rVV10", "program": "our DFT code"}, "notes": ["A learned potential took the relaxation's first steps, and DFT finished it. No distortion of lower symmetry was looked for, except any that an order of spins or orbitals brings, so the crystal may be unstable against one.", "The values with spin–orbit coupling rest on a further run, with no atom moved. All the others leave it out. In our tests on ThN and ThTe, the coupling raised the formation energy by 0.01 eV per atom in our DFT code, but by 0.06 and 0.03 in VASP.", "The hull is built from a list of measured and predicted phases of these elements, in the same method. Most of those were relaxed by a learned potential and then loosely by DFT, which in a few left the potential's cell as it was.", "In our tests the cohesive energies of Th to Cm missed by up to 1 eV per atom.", "A label such as Cs1 counts that element's sites, in the structure's order.", "The formation energy is relative to bcc Cs, bcc Ba, fcc Th and orthorhombic S₈.", "Our list of phases has no other structure of this formula, so none was compared.", "Thorium has no stable isotope, so this crystal is radioactive.", "The gap in r²SCAN+rVV10 is typically 20 to 30% too narrow, by our tests."], "structure": {"cell": {"a": 7.734, "b": 4.359, "c": 8.4, "beta": 107.38}, "sites": [["Cs", "1a", 0, 0, 0], ["Cs", "1e", 0.5, 0.5, 0], ["Ba", "1f", 0, 0.5, 0.5], ["Th", "1g", 0.5, 0, 0.5], ["S", "2m", 0.2674, 0, 0.6932], ["S", "2n", 0.296, 0.5, 0.3117]], "relaxed_in": "r²SCAN+rVV10", "before_relaxation": {"source": "a calculated one from the Alexandria database", "space_group": "P2/m", "cell": {"a": 7.821, "b": 4.412, "c": 8.478, "beta": 107.61}, "sites": [["Cs", "1a", 0, 0, 0], ["Cs", "1e", 0.5, 0.5, 0], ["Ba", "1f", 0, 0.5, 0.5], ["Th", "1g", 0.5, 0, 0.5], ["S", "2m", 0.2693, 0, 0.6912], ["S", "2n", 0.2983, 0.5, 0.314]]}}, "values": {"formation_energy_eV_per_atom": -2.069, "energy_above_hull_meV_per_atom": 0, "cohesive_energy_eV_per_atom": 4.87, "band_gap_eV": 2.45, "gap_is_direct": false, "least_direct_gap_eV": 2.46, "density_g_per_cm3": 4.69, "volume_Å3_per_atom": 33.78, "magnetic_order": "none", "formation_energy_with_spin_orbit_eV_per_atom": -2.069, "band_gap_with_spin_orbit_eV": 2.43, "least_direct_gap_with_spin_orbit_eV": 2.43, "dimensions_of_bonding": 3, "is_polar": false, "nearest_neighbours_Å": {"Th–S": 2.76, "Ba–S": 3.11, "Cs–S": 3.44}, "neighbours": {"Cs1": "6 S (4 at 3.64 and 2 at 3.76 Å) [CsS₆ octahedron, angles 74 to 106°]", "Cs2": "6 S at 3.44 Å", "Ba": "6 S (4 at 3.11 and 2 at 3.15 Å) [BaS₆ octahedron, angles 78 to 102°]", "Th": "6 S (2 at 2.76 and 4 at 2.87 Å) [ThS₆ octahedron, angles 81 to 99°]", "S1": "1 Th at 2.76 Å, 2 Ba at 3.11 Å and 3 Cs (2 at 3.44 and 1 at 3.76 Å)", "S2": "2 Th at 2.87 Å, 1 Ba at 3.15 Å and 3 Cs (1 at 3.44 and 2 at 3.64 Å)"}, "lowest_mixture_of_other_formulas": [{"formula": "Cs2ThS3", "space_group": "C2/m", "share_of_atoms": 0.75, "formation_energy_eV_per_atom": -1.94, "structure_is_by_analogy": true}, {"formula": "BaS", "space_group": "Fm-3m", "share_of_atoms": 0.25, "formation_energy_eV_per_atom": -2.448, "structure_is_from": "the Materials Project"}], "energy_above_that_mixture_meV_per_atom": -2}, "notes_on_the_results": {"notes": ["Through its 6 S, Ba shares edges with 2 Ba and 4 Th. Through its 6 S, Th shares edges with 4 Ba and 2 Th. That count leaves out Cs.", "The relaxed crystal is itself among the listed phases, one from Alexandria.", "No moments survive from a start with parallel spins.", "The band gap is indirect, from the zone-boundary point k = (0.5, 0, −0.5) to Γ. The least direct gap lies at Γ. Here k is in the reciprocal axes of the conventional cell."], "on_the_method": {"known_error": "On compounds with a large volume per atom in our tests, it missed measured formation enthalpies by 0.06 eV per atom and volumes by 1.7% on average. Its competing phases and elements may have used any of our builds. Put on one zero, their energies agreed within 0.13 meV per atom in nine of ten, but about one magnetic run in fifty ended in another state."}}, "run_times": {"relaxation_and_ground_state": ["The learned potential PET-MAD, first guess at the structure, which DFT may not use (8 atoms): 12 s on 4 vCPUs (Intel Xeon).", "Our DFT code, r²SCAN+rVV10 single point, 3 runs (8 atoms): from 6 s (24 k-points) to 23 s (36 k-points, spin-polarised) on 4 vCPUs, summing to 46 s.", "Our DFT code, r²SCAN+rVV10 relaxation (8 atoms, 36 k-points, 5 steps): 15 s on 4 vCPUs (AMD EPYC).", "Our DFT code, r²SCAN+rVV10 single point with band energies (8 atoms, 36 k-points, bands at 96 k-points): 7 s on 16 vCPUs (AMD EPYC).", "Our DFT code, r²SCAN+rVV10 single point with band energies, 2 runs (8 atoms, 36 k-points): 8 s (bands at 11 k-points) and 10 s (bands at 21 k-points) on 4 vCPUs (Intel Xeon).", "Our DFT code, r²SCAN+rVV10+SOC single point with band energies (8 atoms, 24 k-points, bands at 10 k-points): 6 s on 16 vCPUs (AMD EPYC).", "Together these used 9.5 vCPU-minutes."]}}